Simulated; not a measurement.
{"formula": "WRuPd", "space_group": "Cmcm", "property": "Bader charges", "method": {"name": "r²SCAN, with Bader's analysis of the density", "program": "our DFT code", "known_error": "In our tests on over 100 crystals, our DFT code's and VASP's mean charges of an element differed by 0.01 e in the median, and by about 0.3 e at most, in perchlorates, where our DFT code's match a calculation with all the electrons."}, "notes": ["A Bader charge is not an oxidation state: in a salt it's usually smaller, and in an alloy it also counts how the atoms share the space.", "Our own script averages the atoms' charges, and gives any maximum of the density on a bond between two like atoms of a non-metal or metalloid to those atoms.", "Electrons between the atoms, as in an electride, count as an atom's unless the density has a maximum there.", "The values leave out spin–orbit coupling."], "structure": {"cell": {"a": 2.832, "b": 14.143, "c": 4.389}, "sites": [["W", "4c", 0, 0.1021, 0.25], ["Ru", "4c", 0, 0.4416, 0.25], ["Pd", "4c", 0, 0.7728, 0.25]], "relaxed_in": "r²SCAN", "starting_structure": "a calculated one from the Alexandria database"}, "values": {"mean_charges_e": {"W": 0.81, "Ru": -0.45, "Pd": -0.36}, "mean_basin_volumes_Å3": {"W": 14.0, "Ru": 14.9, "Pd": 15.1}}, "ground_state": {"method": "r²SCAN", "program": "our DFT code", "energy_above_hull_meV_per_atom": 64, "magnetic_order": "none"}, "run_times": {"this_property": ["Our DFT code, r²SCAN single point with Bader charges (6 atoms, 1,080 k-points): 21 s on 4 vCPUs (AMD EPYC)."]}}